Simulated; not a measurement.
{"title": "GeH₂ leaving (*Ge)GeH₂Cl, on Ge(111), with one H on each top Ge atom", "sort": "elimination of a divalent product", "process": "chemical etching, by neutral molecules or atoms in a vacuum, with no ions, light or solvent", "equation": "(*Ge)GeH₂Cl → *GeCl + GeH₂(g)", "notation": "A star marks an atom that is bound to the rest of the solid, a dot a dangling bond, and (g) one molecule or atom in the gas.", "surface": "Ge(111), with one H on each top Ge atom. In place of one H, a further Ge atom with H, H and Cl was bound to the surface.", "series": [{"series": "A surface atom hands back one end group and leaves with two (the surface: Ge(111), with one H on each top Ge atom; the site: 1; the atom's end groups: H₂Cl; the atom's bonds to the solid: 1; the added atom: Ge)", "what_changes": "the group that moves", "here": "Cl"}, {"series": "A surface atom hands back one end group and leaves with two (the surface: Ge(111), with one H on each top Ge atom; the site: 1; the atom's bonds to the solid: 1; the added atom: Ge; the group that moves: Cl)", "what_changes": "the atom's end groups", "here": "H₂Cl"}, {"series": "A surface atom hands back one end group and leaves with two (the surface: Ge(111), with one H on each top Ge atom; the site: 1; the atom's end groups: H₂X; the atom's bonds to the solid: 1; the added atom: Ge; the group that moves: X)", "what_changes": "the halogen X", "here": "Cl"}], "method": {"slab": "The slab was cut from the bulk crystal, with 3 bilayers and an H-capped back. The lowest bilayer and its H are held. For this record DFT relaxed all but the 27 held atoms of the slab's 75 (Ge₅₅H₁₉Cl), in a periodic cell of 12.00 by 12.00 Å at 120° (1.25 nm²) that is 27.5 Å high. The cell's sides and the held atoms' places were set beforehand, with our DFT code, another plane-wave PAW code.", "dft": "Plane-wave PAW DFT in VASP 6.6.1, with a cutoff of 500 eV, a 2×2 mesh of k-points shifted from Γ by 0.5 and 0.5 of a step, Gaussian smearing of 0.01 eV and a dipole correction. Each gas is one molecule in a box, at the same cutoff. The PAW datasets are VASP's Cl_h, Ge_GW, Ge_d and H_GW, whose projectors are applied in real space on slabs. Of an element's two, the one with the d shell as valence is for its atoms in the bonds that the search named, those that leave, those bound to N, O or F before the step, and a gas's. Structures were converged on r²SCAN+rVV10's own forces, to 0.045 eV/Å unless a doubt says otherwise, by our optimiser, in which a learned potential only chooses the next point. Each energy is then a single point from a fresh start, with its total moment held at a whole number. Where a closed shell on a slab had orbitals that polarise easily, or a narrow gap, a start with opposed moments was tried too, and a triplet if that won, if the gap was narrow or, in r²SCAN+rVV10, if one atom had filled and empty levels close together. A molecule with a small gap was tried at other total moments. Other methods began from r²SCAN+rVV10's moments, and on a slab kept an open shell's total. The lowest state is given, and that search can miss a lower one. The values in HSE06-D3(BJ), rev-vdW-DF2 and RPBE are such single points on r²SCAN+rVV10's structures, and not those methods' own minima or saddles. RPBE has no dispersion term, so can put a state that dispersion binds, as it does a large adsorbed molecule, far too high. Short launches in RPBE start each run, seed its spins, and print the charges of r²SCAN+rVV10's orbitals, which they then hold still. Their energies and forces, of which VASP can warn, aren't used. HSE06's exact exchange is on VASP's coarser grid (PRECFOCK = Fast), which by an estimate puts about 1% of such cases off by 0.02 to 0.05 eV, or over 10% of a small value.", "search": "Paths were searched with the potential PET-MAD (PET-MAD-S 1.6, learned from r²SCAN without spin), with D3(BJ) added. From 1 choice of reacting atoms it relaxed 109 poses with the bonds half made, tried to climb from 18 of them to saddles, and drove the bonds from 10 other starts, and found 26 paths, repeats included. 3 of the lowest paths were then tried in DFT. The record gives the lowest, preferring those without side reactions. Each saddle has a negative curvature in DFT, and was followed down on both sides. A lower path, or another reaction altogether, may exist. Beside those counts, a second search from 33 new starts, with another learned potential, offered DFT two further paths. The lowest product was also sought by a second search, from new starts.", "clusters": "A value “on a cluster” is the slab's in HSE06-D3(BJ), plus the named method's less HSE06-D3(BJ)'s on H11ClGe5, which is cut from each structure around the reacting atoms, with H on its 9 cut bonds. A gas is its own cluster. Those runs are PySCF's, all-electron and scalar-relativistic (X2C), with density fitting and no counterpoise correction. The functionals are in x2c-TZVPPall with added diffuse functions, and the VV10 and rVV10 terms are evaluated on densities that were converged without them. CCSD(T) is on restricted Hartree–Fock orbitals in x2c-TZVPPall, with a frozen core, and without the empty natural orbitals that MP2 and HSE06 hardly fill. MP2 adds those orbitals and the step to x2c-QZVPPall with diffuse functions, without extrapolating. Whatever the cluster leaves out, such as most of a molecule's binding by dispersion, stays the hybrid's. As a test of the cut, the change from r²SCAN+rVV10 to HSE06-D3(BJ) in the reaction energy differs by 0.10 eV between cluster and slab, or 5% of that value. In six steps of deposition, ωB97M-V's values on a cluster lay a mean 0.07 eV (6%) from its values on the whole slab in our DFT code, mostly binding more, and 0.19 eV (25%) for one adsorption.", "zero_point_terms": "They are harmonic, from the vibrations of 8 atoms at and around the reacting bonds, with all the others held. DFT's are from central differences of 0.03 Å, which soften the turning of an X–H, so that a free H₂'s or HF's reads up to about 200i cm⁻¹. "}, "known_errors": ["Against seven measured activation energies of eliminations from silanes, halodisilanes and germanes in the gas, r²SCAN+rVV10 with zero-point terms was off by 0.18 eV on average (8%), and missed our mark on the changes between like reactions (0.28 eV off, or about 100% of their mean size). On those molecules ωB97M-V (7%) and CCSD(T) (5%) met our marks. Taking SiF₂, SiCl₂, GeCl₂ or GeBr₂ out of a whole dimer on a perfect (100) terrace needed about twice the energy that their measured desorption temperatures imply (2.1 eV or 93% more, for an assumed prefactor of 10¹⁴ per second), which missed our mark, so a real face probably loses them by another route. These checks, and any counts of repeated searches, are from calculations in our DFT code, another code. The quickest 26 of 28 steps that were searched afresh in both codes had the same sort of outcome, though in one a search found only a part of the path. Their r²SCAN+rVV10 barriers and other energies differed by a mean 0.018 eV (under 2%), and by at most 0.05 eV but for two reaction energies (0.13 and 0.28 eV), whose searches probably found different products. The other 2 weren't compared.", "In a random 44 steps with a whole barrier, a harder search from another seed moved that by a mean 0.04 eV (3%), and lowered no highest saddle by over 0.05 eV, but in two it found only a barrier 0.3 or 0.5 eV (5 or 48%) higher. Of eight with a partial or stray path, it lowered one by 1.05 eV (75% of those barriers' mean). Of 11 with no barrier, it gave a saddle in one. ", "Energies are electronic ones, extrapolated to no smearing, with no zero-point, thermal or entropy terms and no spin–orbit coupling. They hold for this slab and coverage, and the slab's size wasn't varied for this case."], "reacting_bonds": {"mechanism_searched": "The reacting Ge atom hands Cl to the Ge atom below it, and leaves.", "site_and_mechanism": "directly", "bonds_to_form": ["Ge46–Cl75"], "bonds_to_break": ["Ge72–Cl75", "Ge72–Ge46"]}, "outcome": "One saddle was found on the path. After that the new bonds are made, but what leaves had to be dragged off, and fell back when it was let go, so the path's end is no minimum. The path's end lies 0.50 eV above the saddle, so the whole step needs more than its barrier. The step's largest rise is from the surface before the step to the products apart.", "values": [{"quantity": "barrier, for a part of the step", "definition": "The energy of the saddle less that of the surface before the step.", "eV": {"r²SCAN+rVV10": 1.65, "CCSD(T) on a cluster": 1.78, "HSE06-D3(BJ)": 1.68, "rev-vdW-DF2": 1.42, "RPBE": 1.6, "ωB97M-V on a cluster": 1.64}, "agreement": "The slab's 3 methods with dispersion span 0.26 eV, or 16% of r²SCAN+rVV10's value.", "zero_point_term_to_add_eV": {"r²SCAN+rVV10": -0.06}}, {"quantity": "largest rise", "definition": "Each method's own largest rise from one state to a later one, between the reactants and the products, among the states that it calculated. In r²SCAN+rVV10 it's from the surface before the step to the products apart.", "eV": {"r²SCAN+rVV10": 2.29, "CCSD(T) on a cluster": 2.23, "HSE06-D3(BJ)": 2.35, "rev-vdW-DF2": 2.04, "RPBE": 1.64, "ωB97M-V on a cluster": 2.12}, "agreement": "The slab's 3 methods with dispersion span 0.31 eV, or 14% of r²SCAN+rVV10's value.", "zero_point_term_to_add_eV": {"r²SCAN+rVV10": -0.14}}, {"quantity": "reaction energy", "definition": "The energy of the products apart less that of the surface before the step. It's negative where the step releases energy. The surface after is the lowest of 2 relaxed forms.", "eV": {"r²SCAN+rVV10": 2.29, "CCSD(T) on a cluster": 2.23, "HSE06-D3(BJ)": 2.35, "rev-vdW-DF2": 2.04, "RPBE": 1.64, "ωB97M-V on a cluster": 2.12}, "agreement": "The slab's 3 methods with dispersion agree on the sign, and span 0.31 eV, or 14% of r²SCAN+rVV10's value. RPBE, without dispersion, has the same sign as r²SCAN+rVV10.", "zero_point_term_to_add_eV": {"r²SCAN+rVV10": -0.14}}], "notes": ["Where two minima follow each other on the path, the saddle between them wasn't located. They can differ in conformation or in bonding.", "A separate search over sites and conformers found no product of this equation alone that lies more than 0.05 eV below this path's.", "No rate is given, since the barrier or the vibrations that were calculated don't support one."], "states": {"about": "All of these are r²SCAN+rVV10's, unless a key names another method. An atom's number is its place in the cell, and a bonded neighbour is any atom within about 1.3 times the sum of the covalent radii, which at a saddle can be a mere contact. Energies count from the surface before the step, with any arriving gas far away. An imaginary wavenumber is from DFT's curvature along a direction that the optimiser's model gave, so its size is roughly a lower limit. Stiff vibrations are the harmonic ones above 1300 cm⁻¹, of the atoms around the reacting bonds alone. A slab's gap and edges are those of the whole thin slab at its k-points, surface states and underside included, so they aren't the material's own. Those points omit Γ, so they can overstate even the slab's gap, and serve only to compare states. Where a molecule has no bound empty level, its LUMO is a state of its box. The dipole is the whole cell's, and is positive where its positive end is on top. Bader's charges are left out where their basins were doubtful, and on a slab with covalent bonds between like atoms, where their signs can mislead. Hirshfeld's are on another scale, and are usually several times smaller. ", "in_order": [{"state": "the surface before the step", "is": "a minimum", "energy_eV": 0.0, "lengths_Å": {"Ge46–Cl75": 3.73, "Ge72–Cl75": 2.18, "Ge72–Ge46": 2.42}, "stiff_vibrations_per_cm": [2106, 2128], "bonded_neighbours_Å": {"Ge46": "Ge72 2.42, Ge39 2.44, Ge40 2.44, Ge37 2.44", "Ge72": "H73 1.53, H74 1.53, Cl75 2.18, Ge46 2.42", "Cl75": "Ge72 2.18"}, "hirshfeld_charges_e": {"Ge46": 0.0, "Ge72": 0.23, "Cl75": -0.15}, "gap_eV": {"r²SCAN+rVV10": 1.49, "HSE06-D3(BJ)": 1.82}, "band_edges_from_the_vacuum_eV": {"r²SCAN+rVV10": {"highest_filled": -4.93, "lowest_empty": -3.44}, "HSE06-D3(BJ)": {"highest_filled": -5.11, "lowest_empty": -3.29}}, "dipole_e_Å": -0.17}, {"state": "the path's start", "is": "a minimum", "energy_eV": 0.02, "lengths_Å": {"Ge46–Cl75": 3.75, "Ge72–Cl75": 2.17, "Ge72–Ge46": 2.42}}, {"state": "the saddle", "is": "a saddle", "energy_eV": 1.65, "lengths_Å": {"Ge46–Cl75": 2.4, "Ge72–Cl75": 2.45, "Ge72–Ge46": 2.9}, "angles_deg": {"Ge72–Cl75–Ge46": 73, "Ge72–Ge46–Cl75": 54}, "stiff_vibrations_per_cm": [1931, 1969], "bonded_neighbours_Å": {"Ge46": "Cl75 2.40, Ge40 2.44, Ge39 2.45, Ge37 2.47", "Ge72": "H73 1.57, H74 1.57, Cl75 2.45", "Cl75": "Ge46 2.40, Ge72 2.45"}, "hirshfeld_charges_e": {"Ge46": 0.1, "Ge72": 0.12, "Cl75": -0.06}, "gap_eV": {"r²SCAN+rVV10": 1.35, "HSE06-D3(BJ)": 1.71}, "dipole_e_Å": -0.26}, {"state": "intermediate 1", "is": "a minimum", "energy_eV": 1.6, "lengths_Å": {"Ge46–Cl75": 2.29, "Ge72–Cl75": 2.49, "Ge72–Ge46": 3.46}}, {"state": "the path's end", "is": "no minimum, but the point to which the atoms were dragged", "energy_eV": 2.14, "lengths_Å": {"Ge46–Cl75": 2.22, "Ge72–Cl75": 3.77, "Ge72–Ge46": 5.69}}, {"state": "the surface after the step", "is": "a minimum", "lengths_Å": {"Ge46–Cl75": 2.2}, "bonded_neighbours_Å": {"Ge46": "Cl75 2.20, Ge39 2.44, Ge40 2.44, Ge37 2.44", "Cl75": "Ge46 2.20"}, "hirshfeld_charges_e": {"Ge46": 0.1, "Cl75": -0.16}, "gap_eV": {"r²SCAN+rVV10": 1.49, "HSE06-D3(BJ)": 1.82}, "band_edges_from_the_vacuum_eV": {"r²SCAN+rVV10": {"highest_filled": -4.99, "lowest_empty": -3.5}, "HSE06-D3(BJ)": {"highest_filled": -5.18, "lowest_empty": -3.36}}, "dipole_e_Å": -0.21}, {"state": "the leaving gas", "is": "a molecule of GeH₂", "stiff_vibrations_per_cm": [1905, 1917], "bonded_neighbours_Å": {"Ge72": "H73 1.59, H74 1.59"}, "hirshfeld_charges_e": {"Ge72": 0.23}, "homo_lumo_gap_eV": {"r²SCAN+rVV10": 2.44, "HSE06-D3(BJ)": 3.16}}]}, "structures": {"about": "Positions in Å of the reacting groups and the atoms that hold them, with the vacuum along +z. The minima and saddles are r²SCAN+rVV10's. The slab is periodic in its plane, so two bonded atoms may be printed a cell apart.", "the path's start": "Ge37 2.00 8.08 14.10; Ge39 4.00 4.61 14.05; Ge40 6.01 8.09 14.03; Ge46 4.02 6.92 14.83; Ge72 4.28 6.91 17.24; H73 5.06 5.70 17.75; H74 4.89 8.20 17.79; Cl75 2.32 6.76 18.17", "the saddle": "Ge37 2.01 8.07 14.02; Ge39 4.01 4.57 14.11; Ge40 6.06 8.10 14.10; Ge46 4.05 6.92 14.80; Ge72 5.39 5.95 17.19; H73 4.63 4.90 18.06; H74 6.11 6.75 18.33; Cl75 3.46 7.45 17.07", "the surface after the step": "Ge37 1.98 8.09 14.05; Ge39 4.00 4.59 14.05; Ge40 6.03 8.10 14.05; Ge46 4.01 6.93 14.75; Cl75 4.01 6.92 16.95"}, "run_times": ["relaxations with the learned potential PET-MAD and D3(BJ) (75 atoms): 45 s on 8 vCPUs (Intel Xeon).", "search for the step's paths with the learned potential PET-MAD and D3(BJ) (75 atoms): 1,920 s on 16 vCPUs (AMD EPYC).", "starts for a second search with the learned potential PET-MAD and D3(BJ) (75 atoms): 135 s on 8 vCPUs (AMD EPYC).", "searches for saddles and their ends with a learned potential, and not DFT (75 atoms): 55 s on one shared H100.", "single points on a second search's paths with the learned potential PET-MAD and D3(BJ) (75 atoms): 27 s on 4 vCPUs (Intel Xeon).", "search for the lowest product with the learned potential PET-MAD and D3(BJ) (75 atoms): 118 s on 16 vCPUs (AMD EPYC).", "first guesses at the step's saddles with the learned potential PET-MAD and D3(BJ) (75 atoms): 201 s on 16 vCPUs (AMD EPYC).", "relaxations with a learned potential, and not DFT (72 atoms): 8 s on one shared H100.", "checks of the proposed structures with the learned potential PET-MAD and D3(BJ) (75 atoms): 17 s on 8 vCPUs (AMD EPYC).", "single points of a molecule or a capped cluster in HSE06-D3(BJ), ωB97M-V, r²SCAN+rVV10, in a triple-zeta basis, in PySCF, 4 runs (3 to 17 atoms): 9 to 188 s each on 8 vCPUs (AMD EPYC, Intel Xeon).", "CCSD(T) of a molecule or a capped cluster in a triple-zeta basis, with MP2 in a quadruple-zeta one, in PySCF, 3 runs (14 to 17 atoms): 362 to 2,244 s each on 16 vCPUs (AMD EPYC).", "CCSD(T) of a molecule or a capped cluster in a triple-zeta basis, with MP2 in a quadruple-zeta one, in PySCF (3 atoms): 9 s on 8 vCPUs (AMD EPYC)."]}